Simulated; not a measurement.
{"formula": "(C4H8O2S2)(C4H6O4)", "space_group": "P-1", "property": "refractive index and optical absorption", "method": {"name": "r²SCAN+rVV10 by independent particles, moved to HSE06's gap, without excitons, local fields, phonons or spin–orbit coupling", "program": "dft", "known_error": "In our tests on three crystals of molecules or rare-gas atoms the refractive index was 6 to 9% too high, partly because their relaxed cells are denser than the measured ones."}, "notes": ["Local fields, which are strong in a molecule or a molecular ion, would lower the index most along its bonds, and can halve the birefringence, though they hardly changed a carbonate's.", "The onsets rest on HSE06's gap, which is too narrow in such crystals, and leave out excitons, which lower a real edge and so take back much of that error, or reverse it. In our two tests, that gap lay 0.3 and 0.4 eV above the measured edge of absorption.", "Coordinates of k are in the reciprocal axes of the conventional cell.", "The remaining notes are on the crystal's structure and ground state.", "In a crystal of molecules, the gap in r²SCAN+rVV10 was typically 35 to 45% narrower than by G₀W₀ in our tests."], "structure": {"cell": {"a": 6.04, "b": 6.573, "c": 7.646, "alpha": 91.06, "beta": 80.07, "gamma": 62.57}, "sites": [["C", "2i", 0.0346, 0.0866, 0.4554], ["C", "2i", 0.1518, 0.1837, 0.5683], ["C", "2i", 0.3428, 0.7523, 0.9585], ["C", "2i", 0.3782, 0.3379, 0.0385], ["H", "2i", 0.1374, 0.7654, 0.569], ["H", "2i", 0.1654, 1.0109, 0.3271], ["H", "2i", 0.2185, 0.8188, 0.0905], ["H", "2i", 0.2552, 0.4283, 0.167], ["H", "2i", 0.2826, 0.8868, 0.8689], ["H", "2i", 0.3387, 0.1984, 0.0018], ["H", "2i", 0.3572, 0.3346, 0.5594], ["O", "2i", 0.1218, 0.1872, 0.731], ["O", "2i", 0.2869, 0.2705, 0.4745], ["O", "2i", 0.4672, 0.4227, 0.7007], ["S", "2i", 0.2715, 0.5359, 0.8736]], "relaxed_in": "r²SCAN+rVV10", "starting_structure": "a measured one from the Crystallography Open Database"}, "values": {"refractive_index_at_long_wavelengths": 1.67, "electronic_permittivity": 2.79, "refractive_index_at_589_nm": 1.69, "refractive_index_at_589_nm_by_polarisation": {"at 46° from a": 1.6, "at 19° from b": 1.69, "nearly perpendicular to the ab plane": 1.76}, "birefringence_at_long_wavelengths": 0.149, "birefringence_at_589_nm": 0.158, "abbe_number": 55, "onset_of_direct_absorption_at_1_per_μm_eV": 6.14, "onset_above_band_gap_eV": 0.1, "onset_of_direct_absorption_at_10_per_μm_eV": 6.96, "direct_absorption_at_589_nm_per_μm": 0, "efficiency_of_an_ideal_solar_cell_0.5_μm_thick_by_direct_absorption_percent": 0.0}, "ground_state": {"method": "r²SCAN+rVV10", "program": "dft", "energy_above_hull_meV_per_atom": 170, "magnetic_order": "none"}, "notes_on_the_results": {"notes": ["Every transition is moved up by 1.17 eV, which makes the least direct gap 6.09 eV, as in HSE06. The band gap in HSE06 is 6.04 eV, and without phonons nothing is absorbed between the two.", "The transition across r²SCAN+rVV10's least direct gap, at a point near k = (0.25, 0.27, 0.35), is weak: its Kane energy 2|p|²/m is 0.11 eV, as a mean over polarisations. The first transition at that point whose mean Kane energy is 1 eV or more lies 1.68 eV higher.", "Some polarisation reaches 1 per μm at 6.10 eV, and at 6.52 eV all of them do, a spread of 0.42 eV. The first polarisation lies at 48° from c and the last at 59° from b, 74° apart.", "Up to 13 eV, the mean ε₂, smoothed by 0.1 eV, has 5 peaks, of which the lowest in energy and the most prominent are 2.5 at 8.0 eV, 2.4 at 8.4 eV, 2.2 at 9.1 eV and 3.6 at 12.5 eV."]}, "run_times": {"this_property": ["HSE06 single point with band energies (30 atoms, 3×3×3 k-mesh, bands at 10 k-points): 38 s on 16 vCPUs (Intel Xeon).", "r²SCAN+rVV10 single point with independent-particle optics (30 atoms, 75 k-points, 115 bands, k·p interpolation between the k-points): 21 s on 16 vCPUs (Intel Xeon).", "r²SCAN+rVV10 single point with independent-particle optics (30 atoms, 75 k-points, 1 k-point for the optics, 47 empty bands): 12 s on 16 vCPUs (AMD EPYC).", "Together these used 19 vCPU-minutes."]}}